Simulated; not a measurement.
{"formula": "Hf2TiNi4As4", "space_group": "Pm", "property": "Bader charges", "method": {"name": "r²SCAN, with Bader's analysis of the density", "program": "our DFT code", "known_error": "In our tests on over 100 crystals, our DFT code's and VASP's mean charges of an element differed by 0.01 e in the median, and by about 0.3 e at most, in perchlorates, where our DFT code's match a calculation with all the electrons."}, "notes": ["Sites are numbered by element in the order of the structure's list, and are given only where an element's atoms differ by 0.05 e or more.", "A Bader charge is not an oxidation state: in a salt it's usually smaller, and in an alloy it also counts how the atoms share the space.", "Our own script averages the atoms' charges, and gives any maximum of the density on a bond between two like atoms of a non-metal or metalloid to those atoms.", "Electrons between the atoms, as in an electride, count as an atom's unless the density has a maximum there.", "The values leave out spin–orbit coupling."], "values": {"mean_charges_e": {"Hf": 1.69, "Ti": 1.4, "Ni": -0.2, "As": -0.99}, "charges_of_unlike_sites_e": {"Ni1": -0.13, "Ni2": -0.22, "Ni3": -0.24, "Ni4": -0.22, "As1": -0.82, "As2": -0.92, "As3": -1.21, "As4": -1.03}, "mean_basin_volumes_Å3": {"Hf": 13.3, "Ti": 10.4, "Ni": 12.8, "As": 20.3}}, "structure": {"cell": {"a": 6.316, "b": 3.763, "c": 7.126, "beta": 89.9}, "sites": [["Hf", "1a", 0, 0, 0], ["Hf", "1b", 0.4595, 0.5, 0.4915], ["Ti", "1a", 0.5116, 0, 0.8658], ["Ni", "1a", 0.1266, 0, 0.626], ["Ni", "1a", 0.5984, 0, 0.2383], ["Ni", "1b", 0.3424, 0.5, 0.121], ["Ni", "1b", 0.8348, 0.5, 0.7393], ["As", "1a", 0.215, 0, 0.3071], ["As", "1a", 0.7544, 0, 0.5542], ["As", "1b", 0.224, 0.5, 0.8062], ["As", "1b", 0.7155, 0.5, 0.0689]], "relaxed_in": "r²SCAN", "starting_structure": "a calculated one from the Open Quantum Materials Database"}, "ground_state": {"method": "r²SCAN", "program": "our DFT code", "energy_above_hull_meV_per_atom": 13, "magnetic_order": "none"}, "notes_on_the_results": {"notes": ["The remaining notes are on the crystal's structure and ground state.", "The crystal lies 13 meV per atom above another structure of this formula, one from OQMD in space group Pm too but with its atoms arranged differently."]}, "run_times": {"this_property": ["Our DFT code, r²SCAN single point with Bader charges (11 atoms, 512 k-points): 39 s on 16 vCPUs (AMD EPYC)."]}}